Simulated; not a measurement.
{"formula": "Sr6Ni5O15", "space_group": "R32", "property": "thermal expansion", "method": {"name": "the quasi-harmonic approximation to first order (Grüneisen's relation), by finite displacements in r²SCAN+U", "program": "The DFT code for the forces and stresses, with our own scripts for the phonons and their sums", "known_error": "In our test of r²SCAN on 31 insulators without moments, mostly simple and all bonded in three dimensions, the mean coefficient near 300 K was typically 9% from the measured one, and nine in ten were within 20%, while the seven whose axes were compared, all uniaxial, were typically 1 × 10⁻⁶/K off along an axis and 4 at worst, which a crystal that expands more may exceed."}, "notes": ["The phonons are frozen waves at 2 special wavevectors, in supercells of up to 52 atoms, with the crystal pulled and pushed by up to 0.8%.", "The modes and the stiffness are kept as at 0 K, so above 300 K a real crystal's coefficient usually rises further than these do.", "The full quasi-harmonic approximation, which lets the crystal soften as it swells, tends to overshoot in insulators. Here the full approximation takes each frequency as a straight line in the strain. In our test on seven cubic crystals, a fifth to a third of its rise over the first-order value came from that simplification.", "The listed modes are at the volume of 0 K, and their Grüneisen parameters are for pressure from all sides. A single mode's is less sure than a group's, above all at a low frequency.", "Left out are defects, melting and other changes of phase, and any anharmonicity beyond the modes' shift with strain.", "The spins are held in their order of 0 K at every temperature, so the change of volume as that order is lost, as in Invar, is left out too, as is their heat capacity.", "Heat's excitation of an ion's low-lying d or f levels isn't calculated, so where such levels are unequally filled the axes can be far off.", "A mean coefficient is over the directions, and at one temperature unless a range is named. The bulk moduli are Reuss's bound. Those at 0 and 300 K are the static lattice's at those temperatures' volumes, so they have only the softening that comes from swelling. The modes are grouped by frequency, and their Grüneisen parameters are weighted by heat capacity. Those, the thermal pressures and any compliances are at the volume of 0 K with zero-point motion, and the mean coefficient is the thermal pressure over three times the modulus there.", "Wavevectors q are in the reciprocal axes of the conventional cell.", "The remaining notes are on the crystal's structure and ground state.", "In our tests on oxides of divalent Mn or Ni, the gap in r²SCAN with a U was mostly too narrow, by up to 1.8 eV.", "r²SCAN+U can choose the wrong magnetic order, or give one to a crystal that really has none."], "caution": "Some of these results are doubtful; see the notes after them.", "structure": {"cell": {"a": 9.435, "c": 12.535}, "sites": [["Sr", "9d", 0.3534, 0, 0], ["Sr", "9e", 0.6648, 0, 0.5], ["Ni", "3a", 0, 0, 0], ["Ni", "6c", 0, 0, 0.2091], ["Ni", "6c", 0, 0, 0.4046], ["O", "9e", 0.1507, 0, 0.5], ["O", "18f", 0.0101, 0.8508, 0.6872], ["O", "18f", 0.0193, 0.1643, 0.1232]], "relaxed_in": "r²SCAN+U (U = 2.4 eV on Ni)", "starting_structure": "a guess, made by putting other elements into another crystal's structure, and relaxing or resizing it with learned potentials"}, "values": {"mean_linear_expansion_at_300_K_1e-6_per_K": 11.7, "expansion_by_axis_at_300_K_1e-6_per_K": {"a": 13.0, "b": 13.0, "c": 9.1}, "thermal_pressure_by_axis_at_300_K_MPa_per_K": {"a": 3.9, "b": 3.9, "c": 4.2}, "compliances_at_0_K_per_TPa": {"S11 + S12": 4.44, "S13": -0.97, "S33": 3.95}, "mean_linear_expansion_by_temperature_1e-6_per_K": {"100 K": 6.8, "200 K": 10.2, "300 K": 11.7, "400 K": 12.5, "500 K": 12.9, "700 K": 13.3, "1000 K": 13.6, "1300 K": null}, "mean_linear_expansion_from_300_to_1000_K_1e-6_per_K": 13.1, "fully_quasi_harmonic_expansion_at_300_K_1e-6_per_K": 12.5, "mean_gruneisen_parameter_at_300_K": 1.51, "mean_frequency_by_third_of_the_modes_cm-1": {"lowest": 127, "middle": 317, "highest": 563}, "gruneisen_parameter_by_third_of_the_modes": {"lowest": 2.2, "middle": 1.1, "highest": 0.9}, "part_of_mean_expansion_by_third_of_the_modes_1e-6_per_K": {"lowest": 7.1, "middle": 3.0, "highest": 1.6}, "thermal_pressure_at_300_K_MPa_per_K": 3.9, "zero_point_swelling_percent_of_volume": 0.77, "volume_at_300_K_Å3_per_atom": 12.57, "density_at_300_K_g_per_cm3": 5.38, "static_bulk_modulus_GPa": 115, "bulk_modulus_at_0_K_GPa": 112, "bulk_modulus_at_300_K_GPa": 109, "heat_capacity_at_constant_pressure_at_300_K_J_per_K_mol_atoms": 19.9, "specific_heat_at_300_K_J_per_g_K": 0.488, "calculated_wavevectors": [{"at": "q = (1/2, 0, 1/2)", "percent_of_zone": 50.0, "modes_as_cm-1_and_gruneisen_parameter": [[64, 3.0], [74, 1.8], [75, 2.5], [76, 2.0], [82, 3.4], [98, 1.8], [104, 2.8], [107, 2.8], [108, 2.6], [111, 1.9], [115, 2.1], [120, 2.6], [124, 2.0], [134, 1.4], [137, 1.9], [139, 2.2], [147, 2.2], [149, 2.0], [153, 1.9], [156, 2.0], [168, 1.9], [169, 2.2], [170, 1.43], [176, 2.32], [178, 1.47], [183, 1.65], [186, 1.64], [196, 1.58], [198, 1.83], [207, 2.09], [221, 1.56], [222, 1.66], [234, 1.7], [256, 1.19], [257, 1.06], [279, 0.66], [312, 1.79], [323, 0.8], [332, 0.64], [334, 1.31], [338, 0.82], [354, 0.8], [358, 0.86], [379, 0.55], [387, 0.63], [392, 0.72], [400, 0.58], [404, 0.79], [409, 0.82], [414, 0.89], [422, 0.76], [426, 0.91], [432, 0.74], [442, 0.79], [448, 0.67], [450, 0.77], [465, 0.65], [468, 0.56], [494, 0.93], [495, 1.03], [499, 0.78], [510, 0.69], [572, 0.97], [574, 0.96], [576, 0.92], [585, 0.93], [585, 0.98], [606, 0.93], [612, 1.09], [615, 0.97], [628, 1.06], [629, 0.85], [638, 1.05], [649, 0.92], [655, 0.96], [667, 0.87], [674, 0.96], [675, 0.86]]}, {"at": "q = (0, 1/2, 1)", "percent_of_zone": 50.0, "modes_as_cm-1_and_gruneisen_parameter": [[62, 3.8], [75, 3.7], [82, 2.9], [84, 3.5], [89, 1.8], [96, 2.4], [96, 2.1], [99, 2.9], [100, 1.3], [106, 1.6], [112, 1.9], [113, 2.3], [117, 2.7], [131, 2.3], [141, 2.0], [144, 1.9], [147, 2.1], [147, 2.0], [156, 1.7], [162, 1.9], [169, 1.8], [170, 2.17], [172, 1.79], [179, 2.45], [179, 1.89], [184, 2.14], [194, 2.12], [198, 1.66], [199, 1.56], [207, 1.51], [207, 1.42], [215, 1.27], [231, 1.56], [257, 0.95], [277, 1.18], [295, 1.11], [306, 1.66], [307, 0.62], [313, 0.6], [315, 0.73], [340, 1.51], [359, 0.77], [375, 0.83], [378, 0.61], [391, 0.62], [402, 0.89], [404, 0.72], [408, 0.76], [413, 0.72], [421, 0.77], [425, 0.88], [425, 0.51], [428, 0.79], [434, 0.72], [444, 0.78], [445, 0.79], [445, 0.72], [480, 0.5], [486, 0.76], [495, 1.04], [497, 1.03], [516, 0.68], [568, 0.99], [570, 0.95], [576, 1.0], [582, 0.9], [589, 1.0], [610, 0.95], [613, 1.0], [623, 1.04], [624, 1.07], [630, 0.8], [644, 1.04], [646, 0.86], [655, 0.89], [660, 0.98], [673, 0.93], [687, 0.87]]}]}, "ground_state": {"method": "r²SCAN+U", "program": "dft", "energy_above_hull_meV_per_atom": 9, "magnetic_order": "ferromagnetic", "kind_of_order_is_decided_in_this_method": false}, "notes_on_the_results": {"notes": ["As a check, a set that samples the zone more coarsely (one special wavevector, in a supercell of 52 atoms) gives a mean coefficient of 11.6 × 10⁻⁶/K and a mean Grüneisen parameter of 1.49, both at 300 K. Along an axis the two sets' coefficients differ by up to 0.4 × 10⁻⁶/K. Both sets were chosen by the learned potential PET-OMat, which gives 15.3 × 10⁻⁶/K for the mean coefficient at 300 K, on a structure that the potential relaxed and DFT didn't.", "By 1300 K its length along an axis has changed by over 1.7%, beyond which this first-order theory isn't trusted. At face value, and if the crystal stays solid, its mean coefficient is 13.7 × 10⁻⁶/K at 1300 K, which isn't counted as a result.", "In the coarser set of wavevectors, the Grüneisen parameters of the groups of modes differ by up to 0.07, and their mean frequencies by up to 1%.", "No mode at these wavevectors has a negative Grüneisen parameter.", "In DFT the crystal has no imaginary mode at the wavevectors that were calculated for these numbers, near the volume that zero-point motion gives it. It is stable throughout the zone in the learned potential PET-OMat, on a structure that the potential relaxed and DFT didn't.", "A separate calculation of its harmonic spectrum, by frozen waves, found no imaginary mode at its own wavevectors.", "The remaining notes are on the crystal's structure and ground state.", "The magnetic order is undecided, since the lowest states are too close to rank with confidence.", "The gap depends on the order: in r²SCAN+U and on the same k-points, another state, with opposed spins and no net moment, has a gap that is 0.07 eV wider."]}, "run_times": {"this_property": ["The learned potential PET-OMat, relaxation, and quasi-harmonic phonons in supercells (26-atom unit cell): 3.8 min on 4 vCPUs (AMD EPYC).", "r²SCAN+U single point, 352 runs (spin-polarised): from 17 s (26 atoms, 80 k-points) to 5.9 min (52 atoms, 40 k-points) on 16 vCPUs, summing to 16 h.", "Together these used 264 vCPU-hours."]}}